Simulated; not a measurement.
{"formula": "Y4Rh9Ge5", "space_group": "R-3m", "property": "electron–phonon coupling and superconductivity", "method": {"name": "Harmonic phonons and their coupling to the electrons by linear response in r²SCAN, without spin–orbit coupling, and then the isotropic Eliashberg equations, with an assumed μ* of 0.13, the conventional value (arXiv:cond-mat/9604124), which we take at the phonons' root mean square energy", "program": "dft", "known_error": "In our tests on 39 superconductors it gave 0.3 to 5.5 times the measured transition temperature, and typically 1.3 times, on 20 its λ was typically 1.5 times the value inferred from experiment, and a few metals that hardly superconduct, or don't, got transitions of up to 12 K."}, "notes": ["The mesh of phonons stands for a supercell 11 Å wide. The electrons' smearing of 0.4 eV, with which the phonons were calculated, can hide a weak charge-density wave. For the sums over the Fermi surface, the phonons and their coupling were interpolated onto a much denser mesh.", "Our own script gets the gap at 0 K, which is Δ and not 2Δ, from the isotropic transition by Mitrović's fit, the coherence length from that gap, and the penetration depth from λ and the plasma energy, as means over directions for a crystal without defects."], "caution": "Some of these results are doubtful; see the notes after them.", "values": {"electron_phonon_coupling_lambda": 0.5, "lambda_by_the_element_that_moves": {"Y": 0.14, "Rh": 0.25, "Ge": 0.11}, "three_lowest_branches_share_of_lambda_percent": 19, "most_strongly_coupled_share_of_the_zone_that_gives_half_of_lambda_percent": 48, "superconducting_temperature_K": 0.87, "superconducting_temperature_at_other_mu_star_K": {"0.10": 1.5, "0.16": 0.44}, "superconducting_temperature_anisotropic_K": 1.1, "superconducting_temperature_by_mcmillans_formula_K": 1.0, "superconducting_temperature_by_allen_and_dynes_formula_K": 1.0, "superconducting_gap_meV": 0.13, "gap_spread_percent": 69, "london_penetration_depth_nm": 70, "coherence_length_nm": 420, "sommerfeld_coefficient_with_phonon_enhancement_mJ_per_K2_per_mol_of_formula_units": 31, "states_of_both_spins_at_fermi_level_per_eV_per_atom": 0.49, "plasma_energy_eV": 3.4, "root_mean_square_fermi_speed_1e6_m_per_s": 0.39, "coupling_weighted_logarithmic_mean_phonon_energy_meV": 12, "coupling_weighted_root_mean_square_phonon_energy_meV": 16, "lambda_times_mean_square_phonon_energy_meV2": 120, "phonon_energy_below_which_half_of_lambda_lies_meV": 13, "highest_phonon_energy_meV": 40}, "structure": {"cell": {"a": 5.537, "c": 34.576}, "sites": [["Y", "6c", 0, 0, 0.3522], ["Y", "6c", 0, 0, 0.4497], ["Rh", "9d", 0.5, 0, 0.5], ["Rh", "18h", 0.1655, 0.8345, 0.7236], ["Ge", "3a", 0, 0, 0], ["Ge", "6c", 0, 0, 0.1112], ["Ge", "6c", 0, 0, 0.222]], "relaxed_in": "r²SCAN", "starting_structure": "a calculated one from the Materials Cloud three-dimensional crystals database, as copied in the data set Massive Atomic Diversity"}, "ground_state": {"method": "r²SCAN", "program": "dft", "energy_above_hull_meV_per_atom": 13, "magnetic_order": "none"}, "notes_on_the_results": {"notes": ["The anisotropic transition temperature is from equations that let the gap vary over the Fermi surface, and follow the density of states away from the Fermi level. At a quarter of that temperature, the middle 90% of the states at the Fermi level have gaps of 0.10 to 0.21 meV, a spread of 69% of their mean.", "With an eighth of the points on the mesh for the Fermi surface, λ comes out within 1%, and the transition within 0.1 K. The density of states on the mesh for the Fermi surface is 3% above the converged one, so λ is probably about as much too high. The figure that is given for the states at the Fermi level is the converged one, and not the mesh's. The phonons' own mesh wasn't refined. At q = (0, 0, 1.5) and q = (0.5, 0, 0.5) in the reciprocal axes of the cell that is given, where a distortion would double the primitive cell, the phonons are merely interpolated, so an instability there could be missed.", "The Fermi level lies on a narrow peak, where the density of states is 29% above its mean over about 0.2 eV either way. The smeared phonons don't feel that peak, and scattering would wash it out, so λ may be too high."]}, "run_times": {"this_property": ["r²SCAN single point (18 atoms, 32 k-points): 9 s on 4 vCPUs (AMD EPYC).", "r²SCAN single point (18 atoms, 392 k-points): 15 s on 16 vCPUs (AMD EPYC).", "r²SCAN relaxation (18 atoms, 196 k-points, 3 steps): 13 s on 16 vCPUs (Intel Xeon).", "r²SCAN DFPT electron–phonon coupling with its ground state, Boltzmann resistivity and Eliashberg equations (18 atoms, 108 k-points, 4-point q-mesh, 2,048-point fine k- and q-mesh): 61 min on 60 vCPUs (Intel Xeon).", "Together these used 61 vCPU-hours."]}}